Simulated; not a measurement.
{"series": "Reductive elimination of H–Et from MH3Et, in the gas", "what_changes": "the central atom, M", "about": "These values are gathered from the members' own records, and the series may have further members that aren't given here. A pair of members is compared in the methods that have both. The methods disagree on it if two put it in opposite orders, each by more than any stated margin, and it's otherwise too close to tell if one is within that margin. Signs are counted likewise. A percentage is null where the mean size is within the margin. Agreement between methods doesn't show that they're right.", "quantities": [{"quantity": "the reaction's enthalpy at 298 K, in kJ/mol", "methods_and_checks": ["Single points, in Gaussian bases, on PBE0-D3(BJ) structures, with shared vibrational and spin–orbit terms. CCSD(T) is in a triple-zeta basis, with MP2's correction to quadruple zeta. A member may never have been made. The check that follows covers only the members that are marked as within it. On 16 measured enthalpies of reductive elimination (of H2, CH4, SiH4 or a halogen, mostly from groups 13 and 14), ωB97M-V is off by a mean of 11 kJ/mol (3.7%), and passes the marks that were set beforehand."], "members": [{"member": "SiH3Et", "note": "It's within the check.", "ωB97M-V": 216.8, "PBE0-D3(BJ)": 232.0, "r²SCAN-D4": 237.8, "ωB97M(2)": 220.8, "CCSD(T)": 217.3}, {"member": "GeH3Et", "ωB97M-V": 124.5, "PBE0-D3(BJ)": 139.0, "r²SCAN-D4": 144.7, "ωB97M(2)": 135.6, "CCSD(T)": 131.9}, {"member": "SnH3Et", "ωB97M-V": 51.6, "PBE0-D3(BJ)": 56.6, "r²SCAN-D4": 57.8, "ωB97M(2)": 54.9, "CCSD(T)": 49.3}], "agreement": {"margin": 4.0, "all methods": {"on_each_member's_sign": {"agree": 3, "disagree": 0}, "on_each_pair's_order": {"agree": 3, "disagree": 0}}, "PBE0-D3(BJ) against ωB97M-V": {"on_each_member's_sign": {"agree": 3, "disagree": 0}, "on_each_pair's_order": {"agree": 3, "disagree": 0}, "mean_difference": 11.6, "mean_absolute_difference_as_percent_of_the_mean_size": 8.8, "mean_absolute_difference_in_changes_between_members_as_percent_of_their_mean_size": 6.2}, "r²SCAN-D4 against ωB97M-V": {"on_each_member's_sign": {"agree": 3, "disagree": 0}, "on_each_pair's_order": {"agree": 3, "disagree": 0}, "mean_difference": 15.8, "mean_absolute_difference_as_percent_of_the_mean_size": 12.1, "mean_absolute_difference_in_changes_between_members_as_percent_of_their_mean_size": 9.0}, "ωB97M(2) against ωB97M-V": {"on_each_member's_sign": {"agree": 3, "disagree": 0}, "on_each_pair's_order": {"agree": 3, "disagree": 0}, "mean_difference": 6.13, "mean_absolute_difference_as_percent_of_the_mean_size": 4.7, "mean_absolute_difference_in_changes_between_members_as_percent_of_their_mean_size": 4.7}, "CCSD(T) against ωB97M-V": {"on_each_member's_sign": {"agree": 3, "disagree": 0}, "on_each_pair's_order": {"agree": 3, "disagree": 0}, "mean_difference": 1.87, "mean_absolute_difference_as_percent_of_the_mean_size": 2.6, "mean_absolute_difference_in_changes_between_members_as_percent_of_their_mean_size": 5.9}}}, {"quantity": "the saddle point's enthalpy over the separate reactants at 298 K, in kJ/mol", "methods_and_checks": ["Single points, in Gaussian bases, on PBE0-D3(BJ) structures, with shared vibrational and spin–orbit terms. CCSD(T) is in a triple-zeta basis, with MP2's correction to quadruple zeta. A member may never have been made. The check that follows covers only the members that are marked as within it. A check on 9 measured activation energies (of β-hydride elimination from alkyls of B, Al and Ga, and of the decay of SiH4, Si2H6 and GeH4) missed its marks, as only 5 gave a saddle in PBE0. With ωB97M-V added for such saddles, 9 of the same cases give one, and ωB97M-V is off by a mean of 10 kJ/mol (6.3%), and most on Si2H6, whose saddle lies under its products. Its changes between like molecules are 83% off, and too few are clear for a verdict."], "members": [{"member": "SiH3Et", "note": "It's within the check.", "ωB97M-V": 292.0, "PBE0-D3(BJ)": 277.7, "r²SCAN-D4": 270.9, "ωB97M(2)": 296.6, "CCSD(T)": 287.7}, {"member": "GeH3Et", "note": "It's within the check.", "ωB97M-V": 249.0, "PBE0-D3(BJ)": 236.1, "r²SCAN-D4": 225.2, "ωB97M(2)": 252.9, "CCSD(T)": 239.3}, {"member": "SnH3Et", "ωB97M-V": 231.8, "PBE0-D3(BJ)": 213.4, "r²SCAN-D4": 200.0, "ωB97M(2)": 230.2, "CCSD(T)": 213.7}], "agreement": {"margin": 4.0, "all methods": {"on_each_member's_sign": {"agree": 3, "disagree": 0}, "on_each_pair's_order": {"agree": 3, "disagree": 0}}, "PBE0-D3(BJ) against ωB97M-V": {"on_each_member's_sign": {"agree": 3, "disagree": 0}, "on_each_pair's_order": {"agree": 3, "disagree": 0}, "mean_difference": -15.2, "mean_absolute_difference_as_percent_of_the_mean_size": 5.9, "mean_absolute_difference_in_changes_between_members_as_percent_of_their_mean_size": 9.1}, "r²SCAN-D4 against ωB97M-V": {"on_each_member's_sign": {"agree": 3, "disagree": 0}, "on_each_pair's_order": {"agree": 3, "disagree": 0}, "mean_difference": -25.6, "mean_absolute_difference_as_percent_of_the_mean_size": 9.9, "mean_absolute_difference_in_changes_between_members_as_percent_of_their_mean_size": 17.8}, "ωB97M(2) against ωB97M-V": {"on_each_member's_sign": {"agree": 3, "disagree": 0}, "on_each_pair's_order": {"agree": 3, "disagree": 0}, "mean_difference": 2.3, "mean_absolute_difference_as_percent_of_the_mean_size": 1.3, "mean_absolute_difference_in_changes_between_members_as_percent_of_their_mean_size": 10.3}, "CCSD(T) against ωB97M-V": {"on_each_member's_sign": {"agree": 3, "disagree": 0}, "on_each_pair's_order": {"agree": 3, "disagree": 0}, "mean_difference": -10.7, "mean_absolute_difference_as_percent_of_the_mean_size": 4.2, "mean_absolute_difference_in_changes_between_members_as_percent_of_their_mean_size": 22.9}}}]}